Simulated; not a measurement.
{"formula": "Ag2HgSiSe2S2", "space_group": "C2", "property": "piezoelectric response", "method": {"name": "r²SCAN, from the Berry phases and stresses of strained cells, the Born charges and the vibrations at Γ, at 0 K", "program": "dft", "known_error": "In our tests of r²SCAN on three crystals like wurtzite, d₃₃ was 2 to 20% from the measured one, and a soft crystal's coefficients, or those whose electrons' and atoms' parts largely cancel, can be much further off."}, "notes": ["The coefficients are the independent ones of one domain, in Voigt's notation, with x along a and y in the plane of a and b. e is for a held strain, and d for a free crystal.", "The values leave out spin–orbit coupling.", "The remaining notes are on the crystal's structure and ground state.", "r²SCAN puts Cu's and Ag's filled d levels too high, so such a compound's gap is typically 0.6 to 1.1 eV too narrow, and can close."], "caution": "Some of these results are doubtful; see the notes after them.", "values": {"largest_longitudinal_e_C_per_m2": 0.51, "largest_longitudinal_d_pC_per_N": 18.6, "largest_shear_d_pC_per_N": 37.3, "size_of_hydrostatic_d_pC_per_N": null, "largest_longitudinal_g_mV_m_per_N": 125, "largest_thickness_coupling_k2_percent": 2.9, "largest_shear_thickness_coupling_k2_percent": 16.0, "largest_clamped_film_e31f_C_per_m2": 0.76, "largest_harvesting_figure_GPa": 4.2, "e_C_per_m2": {"e14": -0.16, "e16": 0.24, "e21": -0.01, "e22": -0.22, "e23": -0.41, "e25": -0.38, "e34": 0.33, "e36": -0.51}, "d_pC_per_N": {"d14": -11.0, "d16": 12.8, "d21": 1.7, "d22": -2.8, "d23": -3.3, "d25": -27.4, "d34": 22.3, "d36": -27.4}, "elastic_constants_GPa": {"C11": 64.2, "C12": 40.0, "C13": 37.6, "C22": 60.9, "C23": 44.1, "C33": 72.7, "C44": 15.7, "C55": 13.3, "C66": 19.1, "C15": -4.3, "C25": -0.9, "C35": 4.0, "C46": 0.7}}, "structure": {"cell": {"a": 13.01, "b": 5.686, "c": 5.719, "beta": 115.34}, "sites": [["Ag", "4c", 0.2474, 0, 0.2932], ["Hg", "2a", 0, 0.567, 0], ["Si", "2b", 0, 0.0476, 0.5], ["Se", "4c", 0.1254, 0.8135, 0.8263], ["S", "4c", 0.1044, 0.2489, 0.3724]], "relaxed_in": "r²SCAN", "starting_structure": "a calculated one from the Open Quantum Materials Database"}, "ground_state": {"method": "r²SCAN", "program": "dft", "energy_above_hull_meV_per_atom": 37, "magnetic_order": "none"}, "notes_on_the_results": {"notes": ["The longitudinal e is largest in size along (x, y, z) = (−0.63, 0.54, 0.57), at +0.51 C/m². Of that, −0.51 comes from the electrons with the atoms held, and +1.02 from the atoms' shifts.", "A plate's most nearly longitudinal thickness vibration has a coupling k² of up to 2.9%, with the plate's normal along (x, y, z) = (−0.64, 0.50, 0.58). Along it, the static permittivity with the cell held is 14.3, and the stiffness against stretching is 70 GPa. A shear thickness vibration's k² is up to 16.0%, with the normal along (x, y, z) = (−0.67, 0.00, 0.74). Its motion is along (x, y, z) = (0.00, 1.00, 0.00), with an e of 0.62 C/m² in size and a stiffness at zero field of 16.5 GPa. The static permittivity along that normal is 13.9.", "In a film that its substrate holds in the plane, the transverse coefficient e₃₁,f, which is the charge on its faces for a stretch in the plane, is up to 0.76 C/m² in size, with the film's normal along (x, y, z) = (−0.56, 0.60, 0.57). With that normal, e₃₁,f is −0.76 C/m² for a stretch along (x, y, z) = (0.36, 0.80, −0.48), against −0.58 for one across that. Of the −0.76, +0.35 comes from the electrons with the atoms held, and −1.11 from the atoms' shifts. The harvesting figure e₃₁,f²/ε is up to 4.2 GPa, with the normal along (x, y, z) = (−0.60, −0.60, 0.53), where e₃₁,f is 0.75 C/m² in size and the film's relative permittivity is 15.1.", "In size, the largest longitudinal d is 18.6 pC/N, along (x, y, z) = (−0.56, −0.56, 0.61). The largest voltage coefficient g of a plate with electrodes on its faces, which is d over the free crystal's permittivity, both along its normal, is 125 mV m/N, along (x, y, z) = (−0.63, 0.55, 0.55). The largest shear coefficient of any cut is 37.3 pC/N in size, with the field along (x, y, z) = (−0.62, 0.00, 0.79), and the shear in a plane that contains the field. The hydrostatic coefficient is too unsure to count as a result, since a small error in the forces would change it by more than a quarter. For a field along the polar axis, in whichever sense gives the larger result, the least of the three principal strain coefficients is −13.1 pC/N.", "Those oversensitive figures came out as follows: the hydrostatic coefficient 4.4 pC/N."]}, "run_times": {"this_property": ["r²SCAN DFPT Γ-point phonons, permittivity and Born charges with their ground state (8 atoms, 128 k-points, 784-point k-mesh for the density and further k-points of its own for the field's response): 5.1 min on 16 vCPUs (AMD EPYC).", "r²SCAN single point with Berry-phase polarisation, 9 runs (8 atoms, 8×8×8 k-mesh): 37 to 64 s each on 16 vCPUs (AMD EPYC), summing to 7.3 min.", "Together these used 3.3 vCPU-hours."]}}